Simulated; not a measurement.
{"formula": "SrRh2Ga5", "space_group": "Immm", "property": "relaxed structure and formation energy", "method": {"name": "r²SCAN", "program": "dft", "known_error": "On alloys and other crystals with few anions or none in our tests, it missed measured formation enthalpies by 0.05 eV per atom and volumes by 1.5% on average. Its competing phases and elements may have used any of our builds. Put on one zero, their energies agreed within 0.13 meV per atom in nine of ten, but about one magnetic run in fifty ended in another state."}, "notes": ["A learned potential took the relaxation's first steps, and DFT finished it. No distortion of lower symmetry was looked for, except any that an order of spins or orbitals brings, so the crystal may be unstable against one.", "The hull is built from a list of measured and predicted phases of these elements, in the same method. Most of those were relaxed by a learned potential and then loosely by DFT, which in a few left the potential's cell as it was.", "In our tests the cohesive energies of 22 transition metals missed by 0.4 eV per atom on average, and a compound carries its elements' errors in proportion.", "The states at the Fermi level are averaged over about 0.1 eV.", "A label such as Ga1 counts that element's sites, in the structure's order.", "The formation energy is relative to fcc Sr (ferromagnetic in r²SCAN, unlike the real metal; the moments lower that metal by about 8 meV per Sr atom), fcc Rh and α-Ga.", "Our list of phases has no other structure of this formula, so none was compared."], "structure": {"cell": {"a": 4.064, "b": 7.094, "c": 10.261}, "sites": [["Sr", "2a", 0, 0, 0], ["Rh", "4j", 0.5, 0, 0.2688], ["Ga", "2d", 0.5, 0, 0.5], ["Ga", "8l", 0, 0.1953, 0.3485]], "relaxed_in": "r²SCAN", "before_relaxation": {"source": "a calculated one from the Alexandria database", "space_group": "Immm", "cell": {"a": 4.043, "b": 7.249, "c": 10.344}, "sites": [["Sr", "2a", 0, 0, 0], ["Rh", "4j", 0.5, 0, 0.2673], ["Ga", "2d", 0.5, 0, 0.5], ["Ga", "8l", 0, 0.1966, 0.3498]]}}, "values": {"formation_energy_eV_per_atom": -0.598, "energy_above_hull_meV_per_atom": 36, "cohesive_energy_eV_per_atom": 3.96, "band_gap_eV": 0.0, "states_at_fermi_level_per_eV_per_atom": 0.42, "unenhanced_sommerfeld_coefficient_mJ_per_K2_per_mol_of_atoms": 0.99, "density_g_per_cm3": 7.21, "volume_Å3_per_atom": 18.49, "magnetic_order": "none", "dimensions_of_bonding": 3, "is_polar": false, "nearest_neighbours_Å": {"Rh–Ga": 2.37, "Sr–Ga": 3.35}, "neighbours": {"Sr": "10 Ga (8 at 3.35 and 2 at 3.55 Å) and 4 Rh at 3.43 Å", "Rh": "7 Ga (1 at 2.37, 2 at 2.47 and 4 at 2.59 Å) and 2 Sr at 3.43 Å", "Ga1": "2 Rh at 2.37 Å (180° apart), 8 Ga at 2.91 Å and 2 Sr at 3.55 Å", "Ga2": "3 Rh (1 at 2.47 and 2 at 2.59 Å), 6 Ga at 2.77 to 3.11 Å and 2 Sr at 3.35 Å"}, "lowest_mixture_of_other_formulas": [{"formula": "Rh3Ga5", "space_group": "P-1", "share_of_atoms": 0.571, "formation_energy_eV_per_atom": -0.633, "structure_is_from": "the Materials Project"}, {"formula": "SrGa2", "space_group": "P6/mmm", "share_of_atoms": 0.321, "formation_energy_eV_per_atom": -0.602, "structure_is_from": "the Materials Project"}, {"formula": "SrRh2Ga3", "space_group": "Cmcm", "share_of_atoms": 0.107, "formation_energy_eV_per_atom": -0.736, "structure_is_from": "OQMD"}], "energy_above_that_mixture_meV_per_atom": 36}, "notes_on_the_results": {"notes": ["The relaxed crystal is itself among the listed phases, one from Alexandria.", "No lower state came from starting with parallel or opposed spins."]}, "run_times": {"relaxation_and_ground_state": ["The learned potential PET-MAD, first guess at the structure, which DFT may not use (8 atoms): 11 s on 4 vCPUs (Intel Xeon).", "r²SCAN single point, 6 runs (8 atoms): from 9 s (72 k-points, spin-polarised) to 27 s (288 k-points, spin-polarised, light settings) on 4 vCPUs (AMD EPYC), summing to 99 s.", "r²SCAN single point, 4 runs (16 atoms, 144 k-points, spin-polarised, light settings): 9 to 16 s each on 16 vCPUs (AMD EPYC), summing to 47 s.", "r²SCAN relaxation, 2 runs (8 atoms): 12 s (288 k-points, 6 steps) and 13 s (576 k-points, 5 steps) on 16 vCPUs (AMD EPYC).", "r²SCAN single point with band energies (8 atoms, 288 k-points, bands at 244 k-points): 13 s on 16 vCPUs (AMD EPYC).", "Together these used 30 vCPU-minutes."]}}